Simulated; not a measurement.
{"formula": "MnCo4Ge6", "space_group": "I-42m", "property": "surface energy and work function", "of": {"face": "(1 0 1)", "terminations": ["Co, with Ge at 0.55 Å beneath it as cut", "Co, with Ge at 0.30 Å beneath it as cut"]}, "method": {"name": "r²SCAN on a slab", "program": "dft", "known_error": "In our r²SCAN tests on four faces of Fe and Ni, work functions were 0.25 to 1.0 eV too low, and Fe's mean surface energy matched measurement; other magnets' are untested."}, "notes": ["The slab was started in the crystal's magnetic order, and no other was tried at the face.", "The surface stress is rough: in our test on one face of a metal, it went from 0.8 to 1.9 N/m with the mesh and the thickness.", "The moments are sizes, for each element's outermost atoms, however deep those lie. Each is within a sphere whose radius is about 0.4 of its atom's shortest bond, so a change in that bond at the face changes the value by that alone.", "The slab's two sides differ, so its energy and stress are their means, and any pair of numbers is in the order of the terminations.", "The slab is bare and stoichiometric. A learned potential (PET-OMat) chose its cut and starting positions, from which r²SCAN relaxed it, with its middle held. A reconstruction may have been missed, and no other thickness was tried.", "The remaining notes are on the crystal's structure and ground state.", "r²SCAN puts the magnetic metals Cr, Fe and Co too low in energy beside many of their compounds, so one that has been made can seem unstable, most of all where that element is among its competing phases.", "r²SCAN can give a metal moments that are too large, or that the real one lacks, and can choose the wrong order."], "caution": "The crystal's structure or ground state is in some doubt; see the notes after the results.", "values": {"mean_surface_energy_J_per_m2": 1.57, "work_function_eV": [4.25, 4.45], "mean_tensile_surface_stress_averaged_over_directions_N_per_m": 0.4, "outer_atoms_move_out_from_slab_middle_A": [{"Co": -0.17}, {"Co": -0.24}], "moment_within_spheres_of_topmost_atoms_μB": [{"Mn": 4.04}, {"Mn": 4.21}], "their_moment_within_spheres_in_the_crystal_μB": [{"Mn": 4.27}, {"Mn": 4.27}]}, "structure": {"cell": {"a": 6.077, "c": 8.584}, "sites": [["Mn", "2a", 0, 0, 0], ["Co", "8i", 0.1829, 0.1829, 0.4226], ["Ge", "4c", 0, 0.5, 0], ["Ge", "8i", 0.1628, 0.1628, 0.7082]], "relaxed_in": "r²SCAN", "starting_structure": "a calculated one from the Alexandria database", "slab": {"atoms": 33, "thickness_A": 14.9, "surface_cell": {"a": 6.07, "b": 6.07, "gamma": 60.0}}}, "ground_state": {"method": "r²SCAN", "program": "dft", "energy_above_hull_meV_per_atom": 66, "magnetic_order": "ferromagnetic", "kind_of_order_is_decided_in_this_method": false}, "notes_on_the_results": {"notes": ["The cut breaks 18.8 Co–Ge (2.32 to 2.46 Å), 6.3 Co–Co (2.59 Å), 6.3 Mn–Ge (2.87 to 3.04 Å), 3.1 Ge–Ge (2.80 Å) and 3.1 Mn–Co (2.81 Å) bonds per nm², besides 3.1 Mn–Ge (3.40 Å) contacts, for the two new faces together.", "Another cut of this face gives 1.59 J/m².", "Another cut of this face gives 1.43 J/m².", "The remaining notes are on the crystal's structure and ground state.", "The magnetic order is undecided, since the lowest states are too close to rank with confidence."]}, "run_times": {"this_property": ["The learned potential PET-OMat, first guess at the structure, which DFT may not use (11 atoms): 12 s on 4 vCPUs (Intel Xeon).", "The learned potential PET-OMat, screening and relaxations of candidate slabs, 4 runs (at most 96 atoms): from 70 s (1 face) to 5.7 min (12 faces) on 16 vCPUs, summing to 9.7 min.", "r²SCAN relaxation in a fixed cell, 5 runs (spin-polarised, cell with vacuum): from 4.4 min (33 atoms, 36 k-points, 11 steps) to 21 min (66 atoms, 24 k-points, 7 steps) on 16 vCPUs (Intel Xeon), summing to 55 min.", "r²SCAN single point, 8 runs (spin-polarised): from 85 s (11 atoms, 1,134 k-points) to 12 min (66 atoms, 54 k-points, cell with vacuum) on 16 vCPUs (Intel Xeon), summing to 44 min.", "r²SCAN single point (11 atoms, 1,296 k-points, spin-polarised): 3.6 min on 4 vCPUs (AMD EPYC 9R45).", "Together these used 29 vCPU-hours.", "These runs were for 5 cuts of its faces together."]}}